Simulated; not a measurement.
{"material": "Ag(111) on Hf-ended SrHfO₃(010) (orthorhombic perovskite structure)", "family": "metal films on oxides and halides", "design": {"metal": "Ag(111)", "substrate": "SrHfO3(010):Hf"}, "interface": "Ag(111) on Hf-ended SrHfO₃(010) (orthorhombic perovskite structure)", "metal_structure": "fcc", "model": "A clean film on a clean face, at 0 K. It is strained to a common cell with at least six of its atoms to a layer, and never to a smaller one or a multiple of that, even where the two lattices match, so it usually meets the face at many different sites. The work of adhesion is the work to part them, or twice the metal's surface energy if that is less. The contact angle follows from it by the Young–Dupré equation.", "method": "r²SCAN+rVV10 with PAW at 450 eV, in the DFT code. The learned potential PET-MAD searched for the face's reconstruction and the film's placing, and DFT relaxed the lowest that it found, with the ceramic's lower half held and the film's outer layers rigid. There is no dipole correction. Each material's crystal and surface energy, and an insulator's band edges, were calculated once beforehand, and aren't among this design's timed runs.", "check_against_measurements": {"summary": "The work of adhesion was compared with published wetting, mostly read at second hand (Harding 1970, Ogino 1973, Li 1992, Gladkikh 2015, and others). Nearly all is of liquid drops, whose works were divided by 0.78, the median ratio of the liquids' measured tensions to the calculated surface energies. On 46 pairs, changes were 0.73 J/m² off, against 0.84 for predicting none, but changes of substrate alone were no better than predicting none, and Fe, Co and Ni on silica came out about 1 J/m² too low. So the least change is supported only for a change of metal. A single contact angle, fitted to all pairs, does better, at 0.60. Pairs that reacted in the laboratory were left out, though some are allowed here, such as Ti on MgO. The angle was not scored, and the height and the barrier are unchecked. Three pairs that were found later, on Y₂O₃ and BaTiO₃, were missed by 0.4 to 0.6 J/m², and leave those figures nearly as they are. Only 16 of the listed crystals were compared, so the rest are unchecked, as are films of Sb, Bi and compounds.", "properties": {"work of adhesion": {"bar": "missed, with an error in a change of 0.73 J/m² where at most 0.45 was allowed, and 73% of signs right where 80% were needed", "least_change_taken_as_resolved": "0.8 J/m²"}}, "failed": {"a work of adhesion's change between two substrates": "an error in a change of 0.68 J/m², against a bar of 0.45 and 0.60 for predicting no change"}}, "warnings": ["This face's ending names its highest atoms, or an ionic crystal's highest cation, which needn't make up its whole outer plane."], "work_of_adhesion_J_per_m2": 0.92, "work_to_part_J_per_m2": 0.92, "work_to_part_before_sides_relax_J_per_m2": 1.03, "work_to_part_by_PET_MAD_J_per_m2": 0.48, "given_back_as_sides_relax_J_per_m2": {"film": 0.03, "ceramic": 0.07}, "contact_angle_degrees": 105, "metal_surface_energy_J_per_m2": 1.24, "ceramic_surface_energy_mean_of_both_faces_J_per_m2": 1.52, "first_layer_above_highest_ceramic_atom_angstrom": 2.46, "first_layer_to_nearest_ceramic_atom": {"Ag–Sr": {"least_angstrom": 4.59, "mean_angstrom": 4.92, "film_atoms": 14, "film_atoms_near_the_least": 8, "near_means_within_angstrom": 0.35}, "Ag–O": {"least_angstrom": 2.41, "mean_angstrom": 2.93, "film_atoms": 14, "film_atoms_near_the_least": 5, "near_means_within_angstrom": 0.35}, "Ag–Hf": {"least_angstrom": 2.97, "mean_angstrom": 3.22, "film_atoms": 14, "film_atoms_near_the_least": 11, "near_means_within_angstrom": 0.35}}, "in_the_top_angstrom_of_a_cell_of_the_bare_face": "4 O and 2 Hf", "area_angstrom2": 99.8, "film_principal_strains": [0.0376, -0.0449], "angle_as_laid_between_film_shortest_in_plane_bond_and_face_shortest_repeat_degrees": 0.0, "k_mesh": [5, 2, 1], "electron_barrier_with_HSE06_edges_eV": 2.58, "ceramic_HSE06_gap_on_its_mesh_eV": 5.88, "barrier_range_over_the_middle_atoms_eV": 0.41, "barrier_definition": "The bulk's HSE06 conduction edge, lined up on the electrostatic potential at the slab's middle atoms, less the slab's r²SCAN+rVV10 Fermi level. The range is the span of those atoms' line-ups. That span is between single sites of a thin, relaxed slab, and isn't the mean's error. In 173 test designs the innermost atoms alone moved the mean by at most about 0.25 eV.", "bulk_HSE06_and_r2SCAN_edges_seconds_on_16_CPUs": 79, "crystals": ["SrHfO₃ is indexed in Pnma, with a = 5.781 Å, b = 8.139 Å, c = 5.754 Å, as DFT relaxed it. It started from the Materials Project's entry mp-3378, which PET-MAD relaxed first."], "structure_relaxed_by_PET_MAD": {"cell_angstrom": [[5.754, 0.0, 0.0], [0.0, 17.343, 0.0], [0.0, 0.0, 27.001]], "elements": ["Sr", "Sr", "Sr", "Sr", "Sr", "Sr", "O", "O", "O", "O", "O", "O", "O", "O", "O", "O", "O", "O", "Hf", "Hf", "Hf", "Hf", "Hf", "Hf", "O", "O", "O", "O", "O", "O", "Sr", "Sr", "Sr", "Sr", "Sr", "Sr", "O", "O", "O", "O", "O", "O", "O", "O", "O", "O", "O", "O", "Hf", "Hf", "Hf", "Hf", "Hf", "Hf", "O", "O", "O", "O", "O", "O", "Ag", "Ag", "Ag", "Ag", "Ag", "Ag", "Ag", "Ag", "Ag", "Ag", "Ag", "Ag", "Ag", "Ag", "Ag", "Ag", "Ag", "Ag", "Ag", "Ag", "Ag", "Ag", "Ag", "Ag", "Ag", "Ag", "Ag", "Ag", "Ag", "Ag", "Ag", "Ag", "Ag", "Ag", "Ag", "Ag", "Ag", "Ag", "Ag", "Ag", "Ag", "Ag", "Ag", "Ag", "Ag", "Ag", "Ag", "Ag", "Ag", "Ag", "Ag", "Ag", "Ag", "Ag", "Ag", "Ag"], "positions_angstrom": [[5.654, 5.559, 5.641], [5.654, 11.34, 5.641], [5.654, 17.121, 5.641], [2.976, 2.668, 5.642], [2.976, 8.449, 5.642], [2.976, 14.23, 5.642], [5.371, 3.041, 5.5], [5.371, 8.822, 5.5], [5.371, 14.603, 5.5], [3.26, 0.15, 5.5], [3.26, 5.931, 5.5], [3.26, 11.712, 5.5], [1.665, 4.096, 7.228], [1.665, 9.878, 7.228], [1.665, 15.659, 7.228], [1.212, 1.206, 7.228], [1.212, 6.987, 7.228], [1.212, 12.768, 7.228], [2.87, 17.318, 7.483], [2.87, 5.756, 7.483], [2.87, 11.537, 7.483], [0.007, 2.865, 7.483], [0.007, 8.646, 7.483], [0.007, 14.427, 7.483], [4.503, 4.524, 7.822], [4.503, 10.305, 7.822], [4.503, 16.086, 7.822], [4.128, 1.633, 7.822], [4.128, 7.414, 7.822], [4.128, 13.195, 7.822], [2.921, 3.008, 9.652], [2.915, 8.773, 9.674], [2.922, 14.569, 9.665], [5.707, 0.108, 9.672], [5.716, 5.899, 9.66], [5.71, 11.652, 9.674], [2.494, 5.709, 9.575], [2.482, 11.496, 9.576], [2.49, 17.272, 9.588], [0.391, 2.818, 9.58], [0.38, 8.64, 9.588], [0.394, 14.422, 9.58], [4.206, 1.531, 11.251], [4.238, 7.295, 11.241], [4.233, 13.085, 11.232], [4.414, 4.414, 11.235], [4.378, 10.188, 11.281], [4.401, 15.98, 11.295], [0.018, 2.905, 11.537], [0.019, 8.687, 11.558], [0.027, 14.466, 11.536], [2.844, 0.019, 11.549], [2.861, 5.788, 11.536], [2.844, 11.59, 11.529], [1.252, 1.27, 11.805], [1.323, 7.095, 11.758], [1.307, 12.886, 11.798], [1.597, 4.17, 11.798], [1.541, 10.017, 11.822], [1.583, 15.753, 11.832], [5.06, 3.363, 14.506], [7.968, 3.409, 14.246], [6.69, 5.854, 14.303], [5.417, 8.272, 14.554], [9.608, 5.827, 14.49], [8.337, 8.257, 14.267], [7.086, 10.71, 14.317], [5.894, 13.223, 14.415], [9.974, 10.738, 14.381], [8.8, 13.235, 14.36], [7.515, 15.725, 14.287], [6.375, 0.926, 14.24], [10.379, 15.726, 14.349], [9.272, 0.919, 14.461], [4.86, 1.704, 16.817], [7.702, 1.726, 16.713], [6.499, 4.208, 16.756], [5.238, 6.646, 16.844], [9.324, 4.168, 16.803], [8.089, 6.675, 16.751], [6.886, 9.157, 16.776], [5.634, 11.608, 16.763], [9.714, 9.137, 16.797], [8.49, 11.626, 16.729], [7.302, 14.125, 16.741], [6.068, 16.596, 16.681], [10.176, 14.103, 16.764], [8.916, 16.569, 16.743], [4.581, 0.071, 19.148], [7.458, 0.071, 19.148], [6.225, 2.548, 19.148], [4.992, 5.026, 19.148], [9.102, 2.548, 19.148], [7.869, 5.026, 19.148], [6.636, 7.504, 19.148], [5.403, 9.981, 19.148], [9.513, 7.504, 19.148], [8.28, 9.981, 19.148], [7.047, 12.459, 19.148], [5.814, 14.936, 19.148], [9.924, 12.459, 19.148], [8.691, 14.936, 19.148], [4.855, 3.374, 21.501], [7.732, 3.374, 21.501], [6.499, 5.852, 21.501], [5.266, 8.33, 21.501], [9.376, 5.852, 21.501], [8.143, 8.33, 21.501], [6.91, 10.807, 21.501], [5.677, 13.285, 21.501], [9.787, 10.807, 21.501], [8.554, 13.285, 21.501], [7.321, 15.762, 21.501], [6.088, 0.897, 21.501], [10.198, 15.762, 21.501], [8.965, 0.897, 21.501]]}, "structure_relaxed_by_DFT": {"cell_angstrom": [[5.754, 0.0, 0.0], [0.0, 17.343, 0.0], [0.0, 0.0, 27.001]], "elements": ["Sr", "Sr", "Sr", "Sr", "Sr", "Sr", "O", "O", "O", "O", "O", "O", "O", "O", "O", "O", "O", "O", "Hf", "Hf", "Hf", "Hf", "Hf", "Hf", "O", "O", "O", "O", "O", "O", "Sr", "Sr", "Sr", "Sr", "Sr", "Sr", "O", "O", "O", "O", "O", "O", "O", "O", "O", "O", "O", "O", "Hf", "Hf", "Hf", "Hf", "Hf", "Hf", "O", "O", "O", "O", "O", "O", "Ag", "Ag", "Ag", "Ag", "Ag", "Ag", "Ag", "Ag", "Ag", "Ag", "Ag", "Ag", "Ag", "Ag", "Ag", "Ag", "Ag", "Ag", "Ag", "Ag", "Ag", "Ag", "Ag", "Ag", "Ag", "Ag", "Ag", "Ag", "Ag", "Ag", "Ag", "Ag", "Ag", "Ag", "Ag", "Ag", "Ag", "Ag", "Ag", "Ag", "Ag", "Ag", "Ag", "Ag", "Ag", "Ag", "Ag", "Ag", "Ag", "Ag", "Ag", "Ag", "Ag", "Ag", "Ag", "Ag"], "positions_angstrom": [[5.654, 5.559, 5.641], [5.654, 11.34, 5.641], [5.654, 17.121, 5.641], [2.976, 2.668, 5.642], [2.976, 8.449, 5.642], [2.976, 14.23, 5.642], [5.371, 3.041, 5.5], [5.371, 8.822, 5.5], [5.371, 14.603, 5.5], [3.26, 0.15, 5.5], [3.26, 5.931, 5.5], [3.26, 11.712, 5.5], [1.665, 4.096, 7.228], [1.665, 9.878, 7.228], [1.665, 15.659, 7.228], [1.212, 1.206, 7.228], [1.212, 6.987, 7.228], [1.212, 12.768, 7.228], [2.87, 17.318, 7.483], [2.87, 5.756, 7.483], [2.87, 11.537, 7.483], [0.007, 2.865, 7.483], [0.007, 8.646, 7.483], [0.007, 14.427, 7.483], [4.503, 4.524, 7.822], [4.503, 10.305, 7.822], [4.503, 16.086, 7.822], [4.128, 1.633, 7.822], [4.128, 7.414, 7.822], [4.128, 13.195, 7.822], [2.921, 3.015, 9.63], [2.915, 8.786, 9.648], [2.919, 14.574, 9.646], [5.707, 0.112, 9.654], [5.713, 5.907, 9.633], [5.708, 11.658, 9.656], [2.471, 5.719, 9.57], [2.473, 11.508, 9.573], [2.479, 17.286, 9.578], [0.408, 2.831, 9.572], [0.393, 8.643, 9.58], [0.398, 14.422, 9.573], [4.214, 1.538, 11.229], [4.238, 7.301, 11.215], [4.236, 13.088, 11.22], [4.41, 4.421, 11.21], [4.374, 10.19, 11.269], [4.392, 15.984, 11.284], [0.013, 2.915, 11.52], [0.013, 8.69, 11.538], [0.021, 14.472, 11.523], [2.85, 0.031, 11.53], [2.867, 5.8, 11.521], [2.849, 11.597, 11.525], [1.262, 1.287, 11.814], [1.325, 7.105, 11.796], [1.315, 12.903, 11.825], [1.596, 4.179, 11.824], [1.527, 10.03, 11.82], [1.57, 15.773, 11.808], [5.033, 3.365, 14.412], [7.948, 3.415, 14.152], [6.687, 5.869, 14.204], [5.406, 8.286, 14.46], [9.605, 5.833, 14.4], [8.333, 8.266, 14.192], [7.086, 10.718, 14.229], [5.887, 13.233, 14.318], [9.972, 10.749, 14.28], [8.787, 13.244, 14.276], [7.511, 15.746, 14.206], [6.356, 0.939, 14.161], [10.371, 15.731, 14.254], [9.255, 0.917, 14.38], [4.856, 1.71, 16.681], [7.694, 1.737, 16.596], [6.488, 4.217, 16.619], [5.234, 6.65, 16.703], [9.311, 4.17, 16.669], [8.081, 6.68, 16.62], [6.882, 9.161, 16.645], [5.63, 11.613, 16.632], [9.708, 9.146, 16.669], [8.485, 11.63, 16.601], [7.293, 14.128, 16.616], [6.056, 16.6, 16.573], [10.167, 14.109, 16.635], [8.906, 16.57, 16.618], [4.593, 0.065, 18.975], [7.47, 0.065, 18.975], [6.237, 2.543, 18.975], [5.004, 5.02, 18.975], [9.114, 2.543, 18.975], [7.881, 5.02, 18.975], [6.648, 7.498, 18.975], [5.415, 9.975, 18.975], [9.525, 7.498, 18.975], [8.292, 9.975, 18.975], [7.059, 12.453, 18.975], [5.826, 14.93, 18.975], [9.936, 12.453, 18.975], [8.703, 14.93, 18.975], [4.867, 3.368, 21.328], [7.744, 3.368, 21.328], [6.511, 5.846, 21.328], [5.278, 8.324, 21.328], [9.388, 5.846, 21.328], [8.155, 8.324, 21.328], [6.922, 10.801, 21.328], [5.689, 13.279, 21.328], [9.799, 10.801, 21.328], [8.566, 13.279, 21.328], [7.333, 15.756, 21.328], [6.1, 0.891, 21.328], [10.21, 15.756, 21.328], [8.977, 0.891, 21.328]]}, "run_times": ["search of a film's placings with PET-MAD (116 atoms): 80 s on 16 vCPUs (AMD EPYC).", "r²SCAN+rVV10 relaxation of a slab, 5 runs (56 to 116 atoms): 91 to 529 s each on 16 vCPUs (AMD EPYC).", "r²SCAN+rVV10 levels of a slab (116 atoms): 165 s on 16 vCPUs (AMD EPYC)."]}